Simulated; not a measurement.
{"formula": "Al2Se3", "space_group": "Cc", "property": "point defect", "of": {"defect": "Be on Al's site", "site": ["Al", "4a", 0, 0.0847, 0]}, "method": {"name": "HSE06 supercell at one k-point, with the atoms held where r²SCAN+rVV10 left them after a search in PBEsol, and corrected for its size", "program": "VASP 6.6.1, with our DFT code for the band gap and the permittivities, and pydefect 0.10.1 for the correction", "known_error": "Only two deep acceptors' levels were checked, which were 0.06 and 0.13 eV deeper than measured; it binds localised holes less deeply than our study in r²SCAN, by up to 2 eV in the widest gaps."}, "notes": ["Charges from +1 to −1 were calculated, in a supercell of 50 atoms whose images lie 10.8 Å apart. There, at one mean-value k-point, away from Γ, VASP relaxed eleven defect structures with PBEsol, and then, with r²SCAN+rVV10, the best at each charge that the defect held. A relaxation stops, often at its first step in the second functional, once it is predicted to gain under 4 meV more in the first or 8 meV in the second, and that gain is counted. One that runs out of steps may have up to 50 meV left. The size correction (after Kumagai and Oba) uses a static permittivity of 7.6 to 8.9 by axis. Of two sites it is on the one that is lowest at a charge of −1, by 0.00 eV in PBEsol. Its other charges were started only there, and on another site its levels may differ.", "Only the nearest neighbours are listed, so longer bonds may be left out.", "The remaining notes are on the crystal's structure and ground state.", "A crystal with this formula and space group has been made, but this one began from another, predicted structure, and needn't have the same arrangement of atoms.", "The gap in r²SCAN+rVV10 is typically 20 to 30% too narrow, by our tests."], "caution": "Some of these results are doubtful; see the notes after them.", "values": {"host_band_gap_eV": 2.97, "stable_charges": [0, -1], "further_charges_may_be_stable": true, "transition_levels": [{"charges": "0/-1", "above_valence_band_eV": null, "below_conduction_band_eV": null}]}, "structure": {"cell": {"a": 6.68, "b": 11.725, "c": 6.656, "beta": 108.64}, "sites": [["Al", "4a", 0, 0.0847, 0], ["Al", "4a", 0.0314, 0.2525, 0.5026], ["Se", "4a", 0.1352, 0.4152, 0.3644], ["Se", "4a", 0.1457, 0.2542, 0.8877], ["Se", "4a", 0.1586, 0.0792, 0.3837]], "relaxed_in": "r²SCAN+rVV10", "starting_structure": "a calculated one from the Alexandria database"}, "ground_state": {"method": "r²SCAN+rVV10", "program": "our DFT code", "energy_above_hull_meV_per_atom": 5, "magnetic_order": "none"}, "notes_on_the_results": {"notes": ["VASP then ran HSE06 on three of the defect's structures and on the perfect cell, with the atoms held. Those are the states that were stable in r²SCAN or might become so, and the hybrid hasn't tested any other charge. The valence-band top is the perfect cell's highest level, moved by r²SCAN's step from its k-point to the true top, and the gap of 3.0 eV is HSE06's by our DFT code.", "As the Fermi level rises through the gap, the defect's charge goes from 0 to −1. (0/−1) isn't settled: at a charge of 0, the study in r²SCAN, with self-interaction taken out, traps its hole, and the hybrid binds it less than that study does, and by under 0.6 eV if at all, on a structure from that study. It isn't known whether the defect can turn positive.", "Counting from the valence-band top, the study from r²SCAN+rVV10's energies, in the same gap, has (0/−1) at 0.88 eV. That study's energy at a charge of 0 isn't plain r²SCAN's, whose self-interaction tends to spread a carrier. The trapped hole's energy is taken from its orbital, as calculated in the same structure without that carrier.", "At a charge of −1, it has 4 Se at 2.14 to 2.30 Å, where Al had 4 Se at 2.31 to 2.44 Å.", "With self-interaction taken out, the study in r²SCAN traps a hole 0.88 eV from the valence-band top, at a charge of 0. Methods can differ by half an eV or more on such a carrier, even on one structure.", "These further numbers aren't settled. A state at a charge of 0 isn't counted, since a carrier is bound less than in r²SCAN with its self-interaction taken out. If it is counted, then by HSE06's own states, at 0 and −1, (0/−1) lies 0.53 eV above the valence-band top.", "No starting structure put a second hole into the first one's distortion, so a state with two may lie lower than any here, which would deepen its level or add one.", "HSE06 often makes so wide a gap too narrow, by a few tenths of an eV or, in the widest, by over 2 eV, so levels may lie further from one edge or both than is given, and one just inside the true gap may be missed.", "The remaining notes are on the crystal's structure and ground state.", "The crystal lies 5 meV per atom above another structure of this formula, one built by analogy with a form of GaCrSe₃, in space group Pnma."]}, "run_times": {"this_property": ["Our DFT code, r²SCAN single point, 2 runs (10 atoms): 12 s (36 k-points) and 28 s (180 k-points) on 4 vCPUs (AMD EPYC).", "Our DFT code, r²SCAN single point with band energies (10 atoms, 36 k-points, bands at 97 k-points): 10 s on 16 vCPUs (AMD EPYC).", "Our DFT code, r²SCAN single point with band energies, 2 runs (10 atoms): 12 s (36 k-points, bands at 11 k-points) and 21 s (80 k-points, bands at 4 k-points) on 4 vCPUs.", "Our DFT code, HSE06 single point (10 atoms, 36 k-points): 47 s on 16 vCPUs (Intel Xeon).", "Our DFT code, r²SCAN DFPT Γ-point phonons, permittivity and Born charges with their ground state (10 atoms, 4×4×4 k-mesh, further k-points of its own for the field's response): 72 s on 16 vCPUs (Intel Xeon).", "pydefect, finite-size charge corrections, 17 runs: 2 to 3 s each on 4 vCPUs (AMD EPYC), summing to 43 s.", "Its runs, timed or not, include those on the perfect crystal, and the semilocal search for the defect's structures."]}}